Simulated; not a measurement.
{"formula": "CoCrF5", "space_group": "Immm", "property": "band gap", "method": {"name": "HSE06, without phonons or spin–orbit coupling", "program": "dft", "known_error": "In our tests on 44 magnetic insulators of 3d metals, HSE06 missed the measured gap, mostly an edge of absorption, by 0.7 eV on average, and was usually too wide."}, "notes": ["Whether the gap is direct is judged in the zone of the magnetic cell, which is twice as large as the crystal's primitive cell and folds its bands.", "Excitations within a partly filled d shell can absorb light far below this gap.", "The remaining notes are on the crystal's structure and ground state.", "r²SCAN+U can choose the wrong magnetic order, or give one to a crystal that really has none."], "caution": "The crystal's structure or ground state is in some doubt; see the notes after the results.", "structure": {"cell": {"a": 3.707, "b": 6.271, "c": 7.643}, "sites": [["Co", "2a", 0, 0, 0], ["Cr", "2c", 0.5, 0.5, 0], ["F", "2d", 0.5, 0, 0.5], ["F", "4h", 0, 0.306, 0.5], ["F", "4i", 0, 0, 0.2513]], "relaxed_in": "r²SCAN+U (U = 2.3 eV on Co and 1 eV on Cr)", "starting_structure": "a calculated one from the Alexandria database"}, "values": {"band_gap_eV": 4.93, "gap_type": "direct", "least_direct_gap_eV": 4.93, "sizes_of_the_largest_moments_within_atomic_spheres_μB": {"Co": 2.6, "Cr": 2.38}}, "ground_state": {"method": "r²SCAN+U", "program": "dft", "energy_above_hull_meV_per_atom": 68, "band_gap_eV": 3.54, "magnetic_order": "antiferromagnetic"}, "notes_on_the_results": {"notes": ["The remaining notes are on the crystal's structure and ground state.", "Another structure of this formula, one built by analogy in space group C2/c, lies 7 meV per atom below the crystal."]}, "run_times": {"this_property": ["HSE06 single point with band energies (14 atoms, 45 k-points, bands at 7 k-points, spin-polarised): 29 s on 16 vCPUs (AMD EPYC)."]}}